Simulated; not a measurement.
{"formula": "MgCuBi", "space_group": "F-43m", "property": "surface energy and work function", "of": {"face": "(1 1 0)", "termination": "MgCuBi, with MgCuBi at 2.25 Å beneath it as cut"}, "method": {"name": "r²SCAN on a slab", "program": "dft", "known_error": "In our r²SCAN tests, work functions were 0.2 eV too low on average and up to 0.7 (37 faces of 16 crystals), and five elements' mean surface energies within 21% of measurement; compounds' are untested."}, "notes": ["The surface stress is rough: in our test on one face of a metal, it went from 0.8 to 1.9 N/m with the mesh and the thickness.", "The cut breaks 14.0 Mg–Bi (3.18 Å), 7.0 Cu–Bi (2.75 Å) and 7.0 Mg–Cu (2.75 Å) bonds per nm², for the two new faces together.", "The slab is bare and stoichiometric. A learned potential (PET-OMat) chose its cut and starting positions, from which r²SCAN relaxed it. A reconstruction may have been missed, and no other thickness was tried.", "The values leave out spin–orbit coupling."], "values": {"surface_energy_J_per_m2": 0.69, "work_function_eV": 3.96, "tensile_surface_stress_averaged_over_directions_N_per_m": 1.2, "outer_atoms_move_out_from_slab_middle_A": {"Mg": -0.15, "Cu": -0.15, "Bi": 0.17}}, "structure": {"cell": {"a": 6.36}, "sites": [["Mg", "4a", 0, 0, 0], ["Cu", "4c", 0.25, 0.25, 0.25], ["Bi", "4b", 0.5, 0.5, 0.5]], "relaxed_in": "r²SCAN", "starting_structure": "a calculated one from the Materials Project", "slab": {"atoms": 21, "thickness_A": 15.7, "surface_cell": {"a": 4.5, "b": 6.36, "gamma": 90.0}}}, "ground_state": {"method": "r²SCAN", "program": "dft", "energy_above_hull_meV_per_atom": 29, "magnetic_order": "none"}, "run_times": {"this_property": ["The learned potential PET-OMat, first guess at the structure, which DFT may not use (3 atoms): 13 s on 4 vCPUs (AMD EPYC).", "The learned potential PET-OMat, screening and relaxations of candidate slabs, 3 runs (at most 112 atoms): from 29 s (1 face) to 2.7 min (8 faces) on 16 vCPUs (AMD EPYC), summing to 3.7 min.", "r²SCAN relaxation in a fixed cell (21 atoms, 54 k-points, cell with vacuum, 5 steps): 1.9 min on 4 vCPUs (Intel Xeon 6975P-C).", "r²SCAN relaxation in a fixed cell, 3 runs (cell with vacuum): from 11 s (12 atoms, 81 k-points, 4 steps) to 68 s (24 atoms, 45 k-points, 5 steps) on 16 vCPUs (AMD EPYC), summing to 2.3 min.", "r²SCAN single point, 6 runs: from 34 s (12 atoms, 169 k-points, cell with vacuum) to 97 s (6 atoms, 1,638 k-points) on 4 vCPUs, summing to 5.8 min.", "r²SCAN single point, 2 runs (cell with vacuum): 58 s (30 atoms, 81 k-points) and 76 s (24 atoms, 91 k-points) on 16 vCPUs (AMD EPYC).", "Together these used 2.7 vCPU-hours.", "These runs were for 4 cuts of its faces together."]}}